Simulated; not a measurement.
{"formula": "Li2InI3", "space_group": "C2/m", "property": "orbital make-up of the electronic states", "method": {"name": "r²SCAN+rVV10, with Löwdin's projections of the states", "program": "our DFT code", "known_error": "In our tests on 61 crystals, our DFT code and VASP agreed within 0.05 eV on a centre and 1 point on a share nine times in ten, but another choice of orbitals often changes a share by 10 to 60% of itself, and typically moves a centre by 0.1 eV, or by 0.3 for an early metal's d and 0.7 for a metal's p."}, "notes": ["Our DFT code projects the states on free atoms' orbitals, made orthogonal by Löwdin's method, and our own script averages over energy, so counts and shares are approximate.", "A shell's centre is the mean energy of the middle 80% of its filled states, over all its element's atoms, and its marks are the means around their 10% and 90% points. Its count includes its share of the bonds, so a formally empty shell has one too.", "Energies are from the valence-band top, and states are counted down to −17 eV. A shell may have gaps between its marks, so its centre is a mean and needn't be a level. Weight in a distant band can pull a mark far out, and the centre too.", "The shares of the highest filled and the lowest empty state are means over any states that are degenerate with them. Those within 0.3 eV can differ, since a flatter band nearby can outweigh that state.", "The rest of the states lies in shells that aren't named, such as most elements' outer s, or in no orbital, as between the atoms. Most metals' empty p shells aren't projected on, so their neighbours' counts and shares take in part of that weight.", "These states are calculated without spin–orbit coupling, which would split I 5p and In 5p.", "The remaining notes are on the crystal's structure and ground state.", "The gap of a halide in r²SCAN+rVV10 is typically 25 to 35% too narrow, by our tests."], "structure": {"cell": {"a": 26.84, "b": 4.584, "c": 7.07, "beta": 103.91}, "sites": [["Li", "4i", 0.0547, 0, 0.4061], ["Li", "4i", 0.2933, 0, 0.4777], ["In", "4i", 0.3633, 0, 0.098], ["I", "4i", 0.0477, 0, 0.7911], ["I", "4i", 0.2321, 0, 0.7386], ["I", "4i", 0.3952, 0, 0.6599]], "relaxed_in": "r²SCAN+rVV10", "starting_structure": "a calculated one from the Alexandria database"}, "values": {"filled_shells": {"In 5s": {"electrons_per_atom": 1.9, "centre_eV": -2.6, "lower_mark_eV": -4.3, "upper_mark_eV": -0.2}, "In 5p": {"electrons_per_atom": 1.0, "centre_eV": null, "lower_mark_eV": null, "upper_mark_eV": -1.1}, "I 5p": {"electrons_per_atom": 5.5, "centre_eV": -1.86, "lower_mark_eV": -3.0, "upper_mark_eV": -0.9}}, "shares_within_0.3_eV_of_the_valence_band_top_percent": {"I 5p": 58, "In 5s": 37, "In 5p": 2, "the rest": 2}, "shares_within_0.3_eV_of_the_conduction_band_bottom_percent": {"In 5p": 74, "I 5p": 10, "the rest": 16}, "shares_of_the_highest_filled_state_percent": {"I 5p": 56, "In 5s": 39, "In 5p": 2, "the rest": 2}, "shares_of_the_lowest_empty_state_percent": {"In 5p": 78, "I 5p": 7, "the rest": 15}}, "ground_state": {"method": "r²SCAN+rVV10", "program": "our DFT code", "energy_above_hull_meV_per_atom": 49, "magnetic_order": "none"}, "notes_on_the_results": {"notes": ["Part of In 5p lies far down, among the s bands, which pull its lower mark down to −12.0 eV, and can pull its centre too, which comes out at −3.34 eV, so neither is given as a value."]}, "run_times": {"this_property": ["Our DFT code, r²SCAN+rVV10 single point with density of states (12 atoms, 144 k-points, 1,152-point k-mesh for the density of states): 66 s on 16 vCPUs (Intel Xeon)."]}}